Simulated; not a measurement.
{"formula": "Cs2PbCe2Se6", "space_group": "C2/m", "property": "spin–orbit splittings at the band edges", "method": {"name": "r²SCAN with spin–orbit coupling", "program": "dft", "known_error": "In our tests on 11 semiconductors with no atom heavier than tellurium, r²SCAN's split-off energies were typically 5% under the measured ones (in Carrier and Wei, arXiv:cond-mat/0403409), while its gaps are usually too narrow, and its spin splittings have had only one test against measurement (Sakano et al., arXiv:1205.3005)."}, "notes": ["The bands, and so the gap, were made self-consistent with spin–orbit coupling, with no atom moved.", "The crystal has an inversion, which with time reversal keeps every level twofold, so no band's spins are split.", "Coordinates of k are in the reciprocal axes of the conventional cell.", "The remaining notes are on the crystal's structure and ground state.", "r²SCAN leaves the 4f electron of trivalent Ce at the Fermi level, which can make an insulator a metal. A partly filled 4f shell has several states in r²SCAN, and a calculation can end in one that is up to 0.1 eV per atom above the lowest."], "caution": "The crystal's structure or ground state is in some doubt; see the notes after the results.", "values": {"r²SCAN_gap_without_the_coupling_eV": 0.94, "r²SCAN_gap_with_the_coupling_eV": 0.85, "valence_top_at": "near k = (0, 0.33, 0)", "conduction_bottom_at": "near k = (0, 0.33, 0)", "valence_spin_splitting_meV": 0, "valence_spin_splitting_coefficient_α_eV_Å": 0, "conduction_spin_splitting_meV": 0, "conduction_spin_splitting_coefficient_α_eV_Å": 0}, "structure": {"cell": {"a": 7.406, "b": 12.883, "c": 8.688, "beta": 105.24}, "sites": [["Cs", "4g", 0, 0.1585, 0], ["Pb", "2c", 0, 0, 0.5], ["Ce", "4h", 0, 0.334, 0.5], ["Se", "4i", 0.2987, 0, 0.3121], ["Se", "8j", 0.2345, 0.1781, 0.686]], "relaxed_in": "r²SCAN+rVV10", "starting_structure": "a calculated one from the Alexandria database"}, "ground_state": {"method": "r²SCAN+rVV10", "program": "dft", "energy_above_hull_meV_per_atom": 36, "magnetic_order": "none"}, "notes_on_the_results": {"notes": ["Without the coupling, neither edge is a threefold level that lies clear of the other bands, so no split-off energy is given.", "The remaining notes are on the crystal's structure and ground state.", "Spin–orbit coupling narrows the gap in r²SCAN+rVV10 little, if at all. In our tests on such compounds of Pb, Bi or Po, that gap was typically 20 to 30% narrower than HSE06's, which may itself be too wide.", "Its Ce comes out tetravalent, with no moment, which is doubtful in a compound without N, O, F or Cl: in our tests Ce was trivalent in all 30 such compounds that had a gap and a measured structure, though most of their formulas ask for that. So the real crystal, if it exists, may have moments on Ce, and then a narrower gap or none, whatever the method's usual error."]}, "run_times": {"this_property": ["r²SCAN single point, 2 runs (11 atoms): 19 s (3×3×3 k-mesh) and 41 s (100 k-points) on 4 vCPUs (Intel Xeon).", "r²SCAN single point with band energies (11 atoms, 80 k-points, bands at 111 k-points): 18 s on 16 vCPUs (Intel Xeon).", "r²SCAN single point with band energies (11 atoms, 80 k-points, bands at 15 k-points): 41 s on 4 vCPUs (Intel Xeon).", "r²SCAN+SOC single point with band energies (11 atoms, 45 k-points, with a search for the band edges over many further k-points): 24 s on 16 vCPUs (Intel Xeon).", "Together these used 18 vCPU-minutes."]}}